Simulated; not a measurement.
{"formula": "C20H36BrCuN4", "space_group": "I-4m2", "property": "band gap under pressure", "method": {"name": "r²SCAN+rVV10, from cells of slightly less and more volume with the shape and atoms relaxed, at 0 K", "program": "dft", "known_error": "In our tests of r²SCAN on nine mostly stiff crystals without moments, the gap's dE/d ln V was on average 1.0 eV from the measured one and its dE/dP 7 meV per GPa, though a soft crystal's error per GPa can be many times that."}, "notes": ["Its molecules, chains or layers are only weakly bound to one another, so the modulus, and any slope per GPa, is rough.", "The remaining notes are on the crystal's structure and ground state.", "r²SCAN+rVV10 puts Cu's and Ag's filled d levels too high, so such a compound's gap is typically 0.6 to 1.1 eV too narrow, and can close."], "values": {"gap_slope_with_pressure_meV_per_GPa": 107, "gap_slope_with_log_volume_eV": -1.21, "least_direct_gap_slope_with_log_volume_eV": -1.53, "hydrostatic_bulk_modulus_GPa": 11.3}, "structure": {"cell": {"a": 15.107, "c": 5.504}, "sites": [["N", "8i", 0.1694, 0, 0.3079], ["H", "8i", 0.3902, 0, 0.336], ["H", "16j", 0.0585, 0.3224, 0.8727], ["H", "16j", 0.0847, 0.2041, 0.2771], ["H", "16j", 0.081, 0.3214, 0.3126], ["H", "16j", 0.1425, 0.2556, 0.5208], ["Cu", "2a", 0, 0, 0], ["C", "8i", 0.1042, 0, 0.1963], ["C", "8i", 0.2532, 0, 0.4337], ["C", "8i", 0.3265, 0, 0.2427], ["C", "16j", 0.083, 0.2582, 0.4085], ["Br", "2c", 0, 0.5, 0.25]], "relaxed_in": "r²SCAN+rVV10", "starting_structure": "a measured one from the Crystallography Open Database"}, "ground_state": {"method": "r²SCAN+rVV10", "program": "dft", "energy_above_hull_meV_per_atom": 157, "band_gap_eV": 3.77, "magnetic_order": "none"}, "notes_on_the_results": {"notes": ["With 2% less and more volume (steps of 0.02 in ln V), and the shape and atoms relaxed, the pressure changes by +0.24 and −0.21 GPa, which is a bulk modulus of 11.3 GPa. Each 1% of volume changes a by 0.24% and c by 0.52%.", "The r²SCAN+rVV10 gap changes by +24 meV when squeezed and by −25 meV when stretched, so dE/d ln V is −1.21 eV and dE/dP is 106.9 meV per GPa.", "The least direct gap changes by +30 meV when squeezed and by −31 meV when stretched, so its dE/d ln V is −1.53 eV and its dE/dP is 135.0 meV per GPa."]}, "run_times": {"this_property": ["r²SCAN+rVV10 relaxation in a fixed cell, 5 runs (62 atoms, 81 k-points): from 16 s to 37 s (both of those: 2 steps) on 16 vCPUs, summing to 2.2 min.", "r²SCAN+rVV10 single point with band energies, 3 runs (62 atoms, 24 k-points, bands at 19 k-points): 15 to 16 s each on 16 vCPUs (AMD EPYC), summing to 46 s.", "Together these used 48 vCPU-minutes."]}}